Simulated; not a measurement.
{"formula": "CaSn2O4", "space_group": "Imma", "property": "surface energy and band edges", "of": {"face": "(0 1 1)", "termination": "half a plane of Ca, with Sn at 0.70 Å beneath it as cut"}, "method": {"name": "r²SCAN on a slab, with HSE06 for the band edges that are marked so", "program": "dft", "known_error": "In our tests on ten faces, ionisation energies were on average 0.4 eV off in HSE06 and 0.8 in r²SCAN, and up to 1.1 and 1.7 too low (MgO), and seven faces' affinities 0.3 and 0.4 eV off on average, and up to 0.9 and 1.2; the surface energy is untested."}, "notes": ["The cut leaves half of one plane on each side, and a face that ends in a whole plane can have very different values.", "The slab is bare and stoichiometric. A learned potential (PET-OMat) chose its cut and starting positions, from which r²SCAN relaxed it, with its middle held. A reconstruction may have been missed.", "The values leave out spin–orbit coupling.", "The remaining notes are on the crystal's structure and ground state.", "The gap in r²SCAN is typically 20 to 30% too narrow, by our tests."], "caution": "The crystal's structure or ground state is in some doubt; see the notes after the results.", "structure": {"cell": {"a": 6.241, "b": 7.549, "c": 9.138}, "sites": [["Ca", "4a", 0, 0, 0], ["Sn", "4c", 0.25, 0.25, 0.25], ["Sn", "4e", 0, 0.25, 0.6297], ["O", "8h", 0, 0.0687, 0.2475], ["O", "8i", 0.2452, 0.25, 0.0195]], "relaxed_in": "r²SCAN", "starting_structure": "a calculated one from the Alexandria database", "slab": {"atoms": 84, "thickness_A": 17.5, "surface_cell": {"a": 6.7, "b": 11.08, "gamma": 85.4}}}, "values": {"surface_energy_J_per_m2": 0.56, "ionisation_energy_eV": 3.35, "electron_affinity_eV": 1.51, "ionisation_energy_hse06_eV": 3.62, "electron_affinity_hse06_eV": 1.25, "gap_at_face_eV": 1.84, "tensile_surface_stress_averaged_over_directions_N_per_m": 1.3, "outer_atoms_move_out_from_slab_middle_A": {"Ca": -0.28}}, "ground_state": {"method": "r²SCAN", "program": "dft", "energy_above_hull_meV_per_atom": 119, "magnetic_order": "none"}, "notes_on_the_results": {"notes": ["The cut breaks 8.1 Ca–O (2.32 to 2.44 Å) bonds per nm², besides 5.4 Sn–O (2.65 Å) contacts, for the two new faces together.", "The remaining notes are on the crystal's structure and ground state.", "Learned potentials relaxed some other structures of this formula and put them higher, and DFT didn't calculate them, so one may still be lower."]}, "run_times": {"this_property": ["The learned potential PET-OMat, first guess at the structure, which DFT may not use (14 atoms): 10 s on 4 vCPUs (AMD EPYC).", "The learned potential PET-OMat, screening and relaxations of candidate slabs, 3 runs (at most 128 atoms): from 2.9 min (1 face) to 12 min (12 faces) on 16 vCPUs (AMD EPYC), summing to 19 min.", "r²SCAN relaxation in a fixed cell, 2 runs (cell with vacuum): 36 s (42 atoms, 9 k-points, 6 steps) and 1.9 min (56 atoms, 6 k-points, 7 steps) on 4 vCPUs (Intel Xeon 6975P-C).", "r²SCAN single point, 4 runs: from 8 s (14 atoms, 72 k-points) to 48 s (56 atoms, 6 k-points, cell with vacuum) on 4 vCPUs, summing to 2.0 min.", "r²SCAN relaxation in a fixed cell, 4 runs (cell with vacuum): from 41 s (70 atoms, 9 k-points, 7 steps) to 1.9 min (140 atoms, 4 k-points, 8 steps) on 16 vCPUs, summing to 4.8 min.", "r²SCAN single point, 10 runs: from 16 s (56 atoms, 4 k-points, cell with vacuum) to 9.3 min (140 atoms, 45 k-points, cell with vacuum) on 16 vCPUs (AMD EPYC), summing to 17 min.", "r²SCAN single point, 3 runs: from 15 s (28 atoms, 30 k-points) to 31 s (42 atoms, 4 k-points, cell with vacuum) on 4 vCPUs (AMD EPYC), summing to 64 s.", "r²SCAN single point with band energies, 3 runs (cell with vacuum): from 60 s (70 atoms, 12 k-points, bands at 16 k-points) to 4.3 min (140 atoms, 9 k-points, bands at 12 k-points) on 16 vCPUs (AMD EPYC), summing to 6.8 min.", "r²SCAN single point with band energies (14 atoms, 45 k-points, bands at 1 k-point): 7 s on 4 vCPUs (AMD EPYC).", "HSE06 single point with band energies (14 atoms, 45 k-points, bands at 3 k-points): 23 s on 16 vCPUs (AMD EPYC).", "HSE06 single point, 3 runs (4 k-points, cell with vacuum): from 44 s (42 atoms) to 2.4 min (84 atoms) on 16 vCPUs (AMD EPYC), summing to 4.4 min.", "Together these used 14 vCPU-hours.", "These runs were for 4 cuts of its faces together."]}}